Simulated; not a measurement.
{"formula": "Cs2HgPdCl6", "space_group": "I4/mmm", "property": "effective masses", "method": {"name": "r²SCAN+rVV10 without spin–orbit coupling or phonons, as the bare bands' conductivity masses, averaged over each edge's carriers at 300 K", "program": "The DFT code and BoltzTraP2 26.3.1"}, "notes": ["A carrier's mass is the harmonic mean over directions.", "The distance to the next band is the least at one k-point, among the states within 0.1 eV of the edge.", "Coordinates of k are in the reciprocal axes of the conventional cell.", "The remaining notes are on the crystal's structure and ground state.", "In our tests on compounds of Rh, Ir, Pd, Pt or Au with oxygen or a halogen, the gap in r²SCAN+rVV10 was typically 30 to 50% narrower than HSE06's, which may itself be too wide."], "caution": "Some of these results are doubtful; see the notes after them.", "structure": {"cell": {"a": 7.387, "c": 10.592}, "sites": [["Cs", "4d", 0, 0.5, 0.25], ["Hg", "2a", 0, 0, 0], ["Pd", "2b", 0, 0, 0.5], ["Cl", "4e", 0, 0, 0.2225], ["Cl", "8h", 0.2775, 0.2775, 0]], "relaxed_in": "r²SCAN+rVV10", "starting_structure": "a measured one from the Crystallography Open Database"}, "values": {"electron_mass_mₑ": 0.81, "electron_masses_by_direction_mₑ": {"in the ab plane": 2.2, "along c": 0.36}, "electron_density_of_states_mass_mₑ": 2.1, "effective_density_of_conduction_states_at_300_K_per_cm3": 7.4e+19, "conduction_bottom_at": "zone-boundary point k = (0.5, 0.5, 0.5)", "distance_to_the_next_conduction_band_eV": 1.88, "hole_mass_mₑ": 1.1, "hole_masses_by_direction_mₑ": {"in the ab plane": 1.9, "along c": 0.57}, "hole_density_of_states_mass_mₑ": 2.1, "effective_density_of_valence_states_at_300_K_per_cm3": 7.7e+19, "valence_top_at": "near k = (0.03, 0.03, 0.26)", "distance_to_the_next_valence_band_eV": 0.53}, "ground_state": {"method": "r²SCAN+rVV10", "program": "dft", "energy_above_hull_meV_per_atom": 0, "magnetic_order": "none"}, "notes_on_the_results": {"notes": ["The gap of these bands, 1.11 eV, is well under HSE06's with spin–orbit coupling, 2.16, so their edges may be other states than the real ones, or have other shapes."], "on_the_method": {"known_error": "These bands' gap is far from HSE06's, which our tests don't cover, and a light band's mass can then be off by a factor of two or more."}}, "run_times": {"this_property": ["r²SCAN+rVV10 single point with band energies, 3 runs (10 atoms, 3×3×3 k-mesh): from 7 s (bands at 11 k-points) to 14 s (bands at 27 k-points) on 4 vCPUs (AMD EPYC), summing to 28 s.", "r²SCAN+rVV10 single point with band energies, 4 runs (10 atoms, 3×3×3 k-mesh): from 9 s (bands at 253 k-points) to 11 s (bands at 320 k-points) on 16 vCPUs (AMD EPYC), summing to 39 s.", "BoltzTraP2, band interpolation and Boltzmann transport (10 atoms, 2 bands, 409 irreducible k-points): 10 s on 4 vCPUs (AMD EPYC).", "Together these used 13 vCPU-minutes."]}}